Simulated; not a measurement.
{"formula": "CaAl9ZrO15(BO3)", "space_group": "P6_3/m", "property": "vacancy", "of": {"defect": "Al vacancy", "site": ["Al", "6h", 0.005, 0.3371, 0.25], "charge": 0}, "method": {"name": "r²SCAN supercell, relaxed in a fixed cell", "program": "dft", "known_error": "In 25 pure metals the vacancy's energy was 0.3 eV from the measured one on average and up to 1.1 eV off, and five vacancies other than O's in compounds with a gap were 0.2 to 1.1 eV too low; no alloy or metallic compound was checked, and of magnetic compounds only two oxides, whose O vacancies were 0.3 and 0.9 eV too high."}, "notes": ["It is in a supercell of 120 atoms that repeats every 8.7 Å.", "In the compound the chemical potential of Al is at most its element's, and wherever it is lower, the vacancy costs less by as much.", "Only the neutral defect was calculated, though in a crystal with a gap a charged one may cost less.", "An element's sites are numbered in the order in which the structure lists them.", "The remaining notes are on the crystal's structure and ground state.", "The gap in r²SCAN is typically 20 to 30% too narrow, by our tests."], "caution": "Some of these results are doubtful; see the notes after them.", "structure": {"cell": {"a": 8.723, "c": 8.463}, "sites": [["Ca", "2b", 0, 0, 0], ["Al", "6h", 0.005, 0.3371, 0.25], ["Al", "12i", 0.0182, 0.3614, 0.5782], ["Zr", "2c", "1/3", "2/3", 0.25], ["B", "2d", "2/3", "1/3", 0.25], ["O", "6h", 0.1098, 0.781, 0.25], ["O", "6h", 0.5525, 0.3987, 0.25], ["O", "12i", 0.1071, 0.8071, 0.5821], ["O", "12i", 0.118, 0.5229, 0.0927]], "relaxed_in": "r²SCAN", "starting_structure": "a calculated one from the Materials Project"}, "values": {"formation_energy_with_its_atom_put_in_its_element_eV": 12.8, "the_same_with_no_atom_moved_eV": 14.03, "element_as": "fcc Al (space group Fm-3m)", "change_of_net_moment_muB": 1.0}, "ground_state": {"method": "r²SCAN", "program": "dft", "energy_above_hull_meV_per_atom": 0, "magnetic_order": "none"}, "notes_on_the_results": {"notes": ["Of the sites that DFT relaxed, the cheapest is Al1.", "Relaxing moves the nearest atoms: 6 O by between 0.30 Å inwards and 0.19 Å outwards. That counts only the distance from the site, and the whole move is up to 2.00 Å. The distances that shorten by 0.4 Å or more, to under 3.6 Å, are 1 Ca–O from 4.22 to 2.40 Å, 1 O–O from 2.84 to 1.42 Å, 1 Al–O from 3.42 to 2.73 Å, 1 Al–O from 4.40 to 2.97 Å, 1 O–O from 2.85 to 2.12 Å, 1 Al–O from 4.62 to 3.16 Å and 5 more, which may include new bonds.", "The crystal's gap in r²SCAN is 5.46 eV, and the vacancy leaves 5.0 electrons in it, about 0.4 eV above the valence band (from 0.2 to 0.7 eV in this cell), and 1.0 empty states in it, about 2.4 eV above the valence band. Further filled levels lie up to about 0.2 eV above the valence band.", "Many real oxides, nitrides and halides trap a hole on one or two anions beside a cation's vacancy, and a functional without exact exchange tends to spread it. So such a vacancy's empty levels may lie much deeper in the gap, and nothing here shows that it is a shallow acceptor.", "A learned potential (PET-OMat) gave DFT its first guesses. It finds the crystal itself ready to distort, which may be its own error, so it didn't look for other minima, and one may be lower. 16 further starting structures for DFT had a new bond between two of the vacancy's anions, or one anion moved into the empty site. One of the second kind gave the lowest form. Also relaxed: Al1 from its first guess, 0.08 eV higher (its largest move is Zr's 0.24 Å); Al1 from a starting structure with an anion in the empty site, 0.23 eV higher (its largest move is O's 1.68 Å, its shortest new contact is O–O at 1.41 Å and its highest filled level lies about 0.6 eV above the valence band); Al2 from its first guess, 0.31 eV higher (its largest move is O's 0.32 Å and its highest filled level lies about 0.4 eV above the valence band); Al1 from a starting structure with an anion in the empty site, 0.60 eV higher; Al1 from a starting structure with bonded anions, 0.80 eV higher; Al1 from a starting structure with bonded anions, 0.83 eV higher; Al2 from a starting structure with bonded anions, 0.96 eV higher; Al2 from a starting structure with an anion in the empty site, 1.01 eV higher; Al2 from a starting structure with an anion in the empty site, 1.15 eV higher; Al2 from a starting structure with bonded anions, 1.23 eV higher; Al1 from a starting structure with an anion in the empty site, 1.39 eV higher; Al2 from a starting structure with an anion in the empty site, 1.63 eV higher; and 3 more.", "The remaining notes are on the crystal's structure and ground state.", "The crystal's relaxation began in space group P6_3 with 60 atoms in the primitive cell, and ended within 0.03 Å of the higher symmetry of space group P6_3/m."]}, "run_times": {"this_property": ["The learned potential PET-OMat, relaxations of a supercell with a vacancy (119 atoms, 2 defect positions): 2.4 min on 16 vCPUs (AMD EPYC).", "r²SCAN relaxation in a fixed cell, 39 runs (18 k-points): from 77 s (120 atoms, 6 steps) to 9.7 min (119 atoms, spin-polarised, 21 steps) on 16 vCPUs, summing to 2.2 h.", "r²SCAN single point, 48 runs: from 10 s (60 atoms, 36 k-points) to 2.2 min (119 atoms, 18 k-points, spin-polarised) on 16 vCPUs (AMD EPYC), summing to 81 min.", "Together these used 57 vCPU-hours.", "Its runs, timed or not, include those on the perfect crystal, but not any shared ones behind its element's energy."]}}